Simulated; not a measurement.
{"formula": "C11H10N2O3S", "space_group": "P-1", "property": "band gap", "method": {"name": "HSE06, without phonons or spin–orbit coupling, but for the values that name the coupling", "program": "dft", "known_error": ""}, "notes": ["Coordinates of k are in the reciprocal axes of the conventional cell."], "values": {"band_gap_eV": 2.04, "gap_type": "indirect", "valence_top_at": "zone-boundary point k = (0.5, −0.5, 0)", "conduction_bottom_at": "zone-boundary point k = (0, 0, 0.5)", "least_direct_gap_eV": 2.08, "least_direct_gap_at": "zone-boundary point k = (0.5, −0.5, 0)", "band_gap_with_spin_orbit_eV": 2.04}, "structure": {"cell": {"a": 8.215, "b": 8.281, "c": 8.752, "alpha": 65.85, "beta": 69.22, "gamma": 86.92}, "sites": [["C", "2i", 0.0271, 0.2598, 0.4962], ["C", "2i", 0.0306, 0.7282, 0.9185], ["C", "2i", 0.041, 0.2427, 0.2243], ["C", "2i", 0.0484, 0.7114, 0.6297], ["C", "2i", 0.1964, 0.1723, 0.211], ["C", "2i", 0.1965, 0.6582, 0.9], ["C", "2i", 0.2105, 0.631, 0.6177], ["C", "2i", 0.2528, 0.1481, 0.6237], ["C", "2i", 0.2701, 0.1321, 0.3465], ["C", "2i", 0.28, 0.6033, 0.7636], ["C", "2i", 0.3081, 0.8521, 0.0466], ["H", "2i", 0.0323, 0.7033, 0.392], ["H", "2i", 0.1653, 0.1816, 0.7301], ["H", "2i", 0.1833, 0.908, 0.0605], ["H", "2i", 0.266, 0.1409, 0.0979], ["H", "2i", 0.2756, 0.0085, 0.6739], ["H", "2i", 0.3808, 0.2245, 0.5629], ["H", "2i", 0.3468, 0.8384, 0.1581], ["H", "2i", 0.4092, 0.9333, 0.918], ["H", "2i", 0.4841, 0.4896, 0.6463], ["H", "2i", 0.4841, 0.5049, 0.8396], ["O", "2i", 0.0536, 0.2338, 0.9548], ["O", "2i", 0.295, 0.5875, 0.4954], ["O", "2i", 0.4014, 0.0557, 0.3517], ["N", "2i", 0.1772, 0.1855, 0.4864], ["N", "2i", 0.4258, 0.5247, 0.7498], ["S", "2i", 0.2828, 0.628, 0.0659]], "relaxed_in": "r²SCAN+rVV10", "starting_structure": "a measured one from the Crystallography Open Database"}, "ground_state": {"method": "r²SCAN+rVV10", "program": "dft", "energy_above_hull_meV_per_atom": 218, "band_gap_eV": 1.34, "magnetic_order": "none"}, "notes_on_the_results": {"notes": ["Spin–orbit coupling doesn't change the gap in r²SCAN on this structure, and so is taken not to change HSE06's."]}, "run_times": {"this_property": ["HSE06 single point with band energies (54 atoms, 36 k-points, bands at 6 k-points): 32 s on 32 vCPUs (Intel Xeon).", "r²SCAN single point, 2 runs (54 atoms): 4 s (3×3×3 k-mesh) and 8 s (80 k-points) on 16 vCPUs (AMD EPYC).", "r²SCAN single point with band energies, 3 runs (54 atoms, 3×3×3 k-mesh): from 6 s (bands at 30 k-points) to 27 s (bands at 97 k-points) on 16 vCPUs, summing to 39 s.", "r²SCAN+SOC single point with band energies (54 atoms, 3×3×3 k-mesh, with a search for the band edges over many further k-points): 29 s on 16 vCPUs (Intel Xeon).", "Together these used 38 vCPU-minutes.", "Of these, the runs added for a study of the band edges with spin–orbit coupling (methods run: r²SCAN, r²SCAN+SOC) used 21 vCPU-minutes.", "A calculation may also rest on runs that weren't added for it."]}}